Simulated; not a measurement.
{"formula": "SiS2", "space_group": "P2_1/c", "property": "point defect", "of": {"defect": "Si on S's site", "site": ["S", "4e", 0.2286, 0.6065, 0.5115]}, "method": {"name": "HSE06 supercell at one k-point, with the atoms held where r²SCAN+rVV10 left them after a search in PBEsol, and corrected for its size", "program": "VASP 6.6.1, with our DFT code for the band gap and the permittivities, and pydefect 0.10.1 for the correction", "known_error": "This sort of defect wasn't checked systematically, but donors' levels deeper than 0.1 eV were 0.3 eV from measured ones on average, and anion vacancies' 0.5 eV."}, "notes": ["Charges from +4 to −2 were calculated, in a supercell of 48 atoms whose images lie 10.8 Å apart. There, at one mean-value k-point, away from Γ, VASP relaxed 22 defect structures with PBEsol, and then, with r²SCAN+rVV10, the best at each charge that the defect held. A relaxation stops, often at its first step in the second functional, once it is predicted to gain under 4 meV more in the first or 8 meV in the second, and that gain is counted. One that runs out of steps may have up to 50 meV left. The size correction (after Kumagai and Oba) uses a static permittivity of 4.1 to 6.7 by axis. Of two sites it is on the one that is lowest at a charge of −2, by 0.04 eV in PBEsol. Its other charges were started only there, and on another site its levels may differ.", "The remaining notes are on the crystal's structure and ground state.", "The gap in r²SCAN+rVV10 is typically 20 to 30% too narrow, by our tests."], "caution": "Some of these results are doubtful; see the notes after them.", "structure": {"cell": {"a": 6.192, "b": 7.814, "c": 5.843, "beta": 103.78}, "sites": [["Si", "4e", 0.1223, 0.1352, 0.1171], ["S", "4e", 0.2286, 0.6065, 0.5115], ["S", "4e", 0.2521, 0.1412, 0.4903]], "relaxed_in": "r²SCAN+rVV10", "starting_structure": "a calculated one from the Materials Project"}, "values": {"host_band_gap_eV": 4.08, "stable_charges": [4, 3, 2, 1, 0, -1], "further_charges_may_be_stable": true, "transition_levels": [{"charges": "+4/+3", "above_valence_band_eV": 0.13, "below_conduction_band_eV": 3.95}, {"charges": "+3/+2", "above_valence_band_eV": 0.17, "below_conduction_band_eV": 3.92}, {"charges": "+2/+1", "above_valence_band_eV": 0.84, "below_conduction_band_eV": 3.24}, {"charges": "+1/0", "above_valence_band_eV": 1.41, "below_conduction_band_eV": 2.67}, {"charges": "0/-1", "above_valence_band_eV": 2.84, "below_conduction_band_eV": 1.24}]}, "ground_state": {"method": "r²SCAN+rVV10", "program": "our DFT code", "energy_above_hull_meV_per_atom": 0, "magnetic_order": "none"}, "notes_on_the_results": {"notes": ["VASP then ran HSE06 on seven of the defect's structures and on the perfect cell, with the atoms held. Those are the states that were stable in r²SCAN or might become so, and the hybrid hasn't tested any other charge. The valence-band top is the perfect cell's highest level, moved by r²SCAN's step from its k-point to the true top, and the gap of 4.1 eV is HSE06's by our DFT code.", "As the Fermi level rises through the gap, the defect's charge goes from +4 to +3, then +2, then +1, then 0, then −1. (+4/+3) lies 0.13 eV above the valence-band top and 3.95 eV below the conduction-band bottom. (+3/+2) lies 0.17 eV above the valence-band top and 3.92 eV below the conduction-band bottom. (+2/+1) lies 0.84 eV above the valence-band top and 3.24 eV below the conduction-band bottom. (+1/0) lies 1.41 eV above the valence-band top and 2.67 eV below the conduction-band bottom. (0/−1) lies 2.84 eV above the valence-band top and 1.24 eV below the conduction-band bottom.", "Counting from the valence-band top, the study from r²SCAN+rVV10's energies, in the same gap, has (+4/+3) at 0.01 eV; (+3/+2) at 0.27 eV; (+2/+1) at 0.66 eV; (+1/0) at 1.48 eV; (0/−1) at 2.70 eV.", "At a charge of −1, with one unpaired electron and 63% of the atoms' spin on one Si, it has 2 Si at 2.32 Å, where S had 2 Si at 2.14 Å, and lies 0.4 Å off the site. At a charge of 0, it has 2 Si at 2.41 to 2.43 Å and 1 S at 2.56 Å, where S had 2 Si at 2.14 Å, and lies 1.0 Å off the site. At a charge of +1, with one unpaired electron and 51% of the atoms' spin on one Si, it has 2 Si at 2.38 to 2.40 Å and 1 S at 2.39 Å, where S had 2 Si at 2.14 Å, and lies 1.1 Å off the site. At a charge of +2, it has 1 Si at 2.37 Å and 2 S at 2.42 Å, where S had 2 Si at 2.14 Å (of which 1 Si is now 4.39 Å away), and lies 1.4 Å off the site, and one Si atom has moved 1.1 Å away from the defect's site. At a charge of +3, with one unpaired electron and 68% of the atoms' spin on two Si and one S, it has 2 S at 2.38 Å and 1 Si at 2.53 Å, where S had 2 Si at 2.14 Å (of which 1 Si is now 4.81 Å away), and lies 1.8 Å off the site, and one Si atom has moved 1.0 Å away from the defect's site.", "That near the valence-band top, and at so high a charge, (+4/+3) and (+3/+2) may not lie in the gap at all, given the error of the correction for the cell's size.", "No charge more positive than +4 was calculated, though it may reach one, so a level may be missing. Only the nearest neighbours are listed, so longer bonds may be left out.", "The charge +3 is stable by only 0.02 eV, which is within this method's error, so it may not be stable at all. HSE06 often makes so wide a gap too narrow, by a few tenths of an eV or, in the widest, by over 2 eV, so levels may lie further from one edge or both than is given, and one just inside the true gap may be missed."]}, "run_times": {"this_property": ["Our DFT code, r²SCAN single point, 2 runs (12 atoms): 7 s (36 k-points) and 8 s (150 k-points) on 4 vCPUs.", "Our DFT code, r²SCAN single point with band energies, 3 runs (12 atoms): from 8 s (36 k-points, bands at 20 k-points) to 20 s (36 k-points, bands at 109 k-points) on 4 vCPUs (Intel Xeon), summing to 38 s.", "Our DFT code, HSE06 single point with band energies (12 atoms, 20 k-points, bands at 5 k-points): 48 s on 16 vCPUs (AMD EPYC).", "Our DFT code, r²SCAN DFPT Γ-point phonons, permittivity and Born charges with their ground state (12 atoms, 36 k-points, further k-points of its own for the field's response): 50 s on 4 vCPUs (Intel Xeon 6975P-C).", "pydefect, finite-size charge corrections, 33 runs: 2 to 3 s each on 4 vCPUs, summing to 72 s.", "Its runs, timed or not, include those on the perfect crystal, and the semilocal search for the defect's structures."]}}